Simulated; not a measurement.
{"formula": "C12H8FN3", "space_group": "P-1", "property": "orbital make-up of the electronic states", "method": {"name": "r²SCAN+rVV10, with Löwdin's projections of the states", "program": "our DFT code", "known_error": "In our tests on 61 crystals, our DFT code and VASP agreed within 0.05 eV on a centre and 1 point on a share nine times in ten, but another choice of orbitals often changes a share by 10 to 60% of itself, and typically moves a centre by 0.1 eV, or by 0.3 for an early metal's d and 0.7 for a metal's p."}, "notes": ["Our DFT code projects the states on free atoms' orbitals, made orthogonal by Löwdin's method, and our own script averages over energy, so counts and shares are approximate.", "A shell's centre is the mean energy of the middle 80% of its filled states, over all its element's atoms, and its marks are the means around their 10% and 90% points. Its count includes its share of the bonds, so a formally empty shell has one too.", "What a shell has below the lowest energy that is counted, as in the 2s bands of N, O and F, is left out, so its count can be short.", "Energies are from the valence-band top, and states are counted down to −12 eV. A shell may have gaps between its marks, so its centre is a mean and needn't be a level. Weight in a distant band can pull a mark far out, and the centre too.", "The shares of the highest filled and the lowest empty state are means over any states that are degenerate with them. Those within 0.3 eV can differ, since a flatter band nearby can outweigh that state.", "The rest of the states lies in shells that aren't named, such as most elements' outer s, or in no orbital, as between the atoms.", "The remaining notes are on the crystal's structure and ground state.", "In a crystal of molecules, the gap in r²SCAN+rVV10 was typically 35 to 45% narrower than by G₀W₀ in our tests."], "structure": {"cell": {"a": 6.677, "b": 6.936, "c": 11.072, "alpha": 79, "beta": 82.51, "gamma": 63.79}, "sites": [["C", "2i", 0.0234, 0.2056, 0.1298], ["C", "2i", 0.0248, 0.1979, 0.3813], ["C", "2i", 0.0801, 0.2164, 0.0041], ["C", "2i", 0.1447, 0.8293, 0.6689], ["C", "2i", 0.1486, 0.8258, 0.7931], ["C", "2i", 0.1948, 0.2276, 0.3086], ["C", "2i", 0.1947, 0.2325, 0.1808], ["C", "2i", 0.3209, 0.6661, 0.2441], ["C", "2i", 0.3833, 0.2753, 0.8746], ["C", "2i", 0.4001, 0.2895, 0.6703], ["C", "2i", 0.4084, 0.6756, 0.3485], ["C", "2i", 0.4272, 0.689, 0.1294], ["H", "2i", 0.0081, 0.2024, 0.9266], ["H", "2i", 0.0214, 0.193, 0.48], ["H", "2i", 0.1707, 0.6402, 0.2524], ["H", "2i", 0.2738, 0.8549, 0.607], ["H", "2i", 0.2802, 0.8451, 0.8301], ["H", "2i", 0.3251, 0.2458, 0.3475], ["H", "2i", 0.3336, 0.6575, 0.44], ["H", "2i", 0.3696, 0.6769, 0.0457], ["N", "2i", 0.2683, 0.2487, 0.9881], ["N", "2i", 0.2957, 0.2645, 0.776], ["N", "2i", 0.3434, 0.259, 0.0931], ["F", "2i", 0.3095, 0.2785, 0.5716]], "relaxed_in": "r²SCAN+rVV10", "starting_structure": "a measured one from the Crystallography Open Database"}, "values": {"filled_shells": {"C 2p": {"electrons_per_atom": 2.7, "centre_eV": -5.09, "lower_mark_eV": -9.5, "upper_mark_eV": -1.2}, "H 1s": {"electrons_per_atom": 0.7, "centre_eV": -6.2, "lower_mark_eV": -9.8, "upper_mark_eV": -3.5}, "N 2p": {"electrons_per_atom": 3.2, "centre_eV": -4.59, "lower_mark_eV": -9.6, "upper_mark_eV": -1.3}, "F 2p": {"electrons_per_atom": 5.3, "centre_eV": -6.34, "lower_mark_eV": -9.8, "upper_mark_eV": -4.0}}, "shares_within_0.3_eV_of_the_valence_band_top_percent": {"C 2p": 75, "N 2p": 24, "the rest": 1}, "shares_within_0.3_eV_of_the_conduction_band_bottom_percent": {"C 2p": 74, "N 2p": 22, "the rest": 4}, "shares_of_the_highest_filled_state_percent": {"C 2p": 73, "N 2p": 26, "the rest": 1}, "shares_of_the_lowest_empty_state_percent": {"C 2p": 73, "N 2p": 22, "the rest": 4}}, "ground_state": {"method": "r²SCAN+rVV10", "program": "our DFT code", "energy_above_hull_meV_per_atom": 285, "magnetic_order": "none"}, "run_times": {"this_property": ["Our DFT code, r²SCAN+rVV10 single point with density of states (48 atoms, 60 k-points, 450-point k-mesh for the density of states): 55 s on 16 vCPUs (AMD EPYC)."]}}